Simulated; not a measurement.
{"formula": "LaCuAu", "space_group": "P-6m2", "property": "Mössbauer parameters", "of": {"nucleus": "197Au"}, "method": {"name": "r²SCAN", "program": "dft", "known_error": "Those of linear gold(I) were 11 to 38% too small, and those of square-planar gold(III) up to 1.9 mm/s off, most of all where the measured one is near zero."}, "notes": ["Spin–orbit coupling is left out, which can move the gradients at and beside Au. In our tests it moved some heavy elements' by next to nothing, and Bi's in Bi₂Se₃ by over half.", "The line was fitted to shifts from −1.47 to +2.45 mm/s, so one outside that range may be further off."], "structure": {"cell": {"a": 4.496, "c": 3.87}, "sites": [["La", "1a", 0, 0, 0], ["Cu", "1d", "1/3", "2/3", 0.5], ["Au", "1f", "2/3", "1/3", 0.5]], "relaxed_in": "r²SCAN", "starting_structure": "a calculated one from the Alexandria database"}, "values": {"sites": {"Au": {"isomer_shift_mm_per_s": null, "quadrupole_splitting_mm_per_s": 3.38, "Vzz_1e21_V_per_m2": 31.8, "asymmetry": 0, "Vzz_axis": "along c"}}}, "ground_state": {"method": "r²SCAN", "program": "dft", "energy_above_hull_meV_per_atom": 5, "magnetic_order": "none"}, "notes_on_the_results": {"notes": ["The parameters are for atoms at rest. Velocities are for the γ ray of 77.3 keV. The splitting has the sign of eQVzz, for the ground level's tabulated quadrupole moment Q of +547 mb (Stone, IAEA, INDC(NDS)-0833, 2021).", "At Au the isomer shift comes out as +6.36 mm/s.", "By Löwdin's projections in the DFT code, Au's d orbitals hold 9.63 electrons, and dxy + dx²−y² − (dxz + dyz)/2 − dz² is −0.01, with z along the axis of Vzz. These counts move charge from anions to cations, so they compare only between sites with like neighbours, and to about 0.03 electron. A positive imbalance makes Vzz more positive, but uneven p orbitals, which aren't counted, often outweigh it.", "The isomer shift is against a source in Pt, from the density at the nucleus by a straight line that is fitted to the measured shifts of 12 sites. It misses those by nearly a fifth of their range, so the shift isn't given as a value."]}, "run_times": {"this_property": ["r²SCAN single point with electric field gradients (3 atoms, 18,125 k-points): 1.7 min on 4 vCPUs (Intel Xeon).", "r²SCAN single point with electric field gradients on a coarser k-mesh as a check (3 atoms, 6,804 k-points): 32 s on 4 vCPUs (Intel Xeon).", "r²SCAN single point (3 atoms, 3,825 k-points): 25 s on 4 vCPUs (AMD EPYC).", "Together these used 11 vCPU-minutes."]}}